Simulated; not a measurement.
{"reaction": "Hf(CH2Ph)(NMe2)3 → Hf(NMe2)3 + CH2Ph", "what": "Loss of CH2Ph from (benzyl)tris(dimethylamido)hafnium as a radical, in the gas", "ligands": {"CH2Ph": "benzyl", "NMe2": "dimethylamido"}, "about": "Each species is calculated as one uncharged molecule in vacuum, in its lowest form found, whatever its form in a real solid, liquid or vapour. Molecules are chosen to fill series, and some have never been made.", "series": ["Loss of CH2Ph from M(CH2Ph)(NMe2)3 as a radical, in the gas", "Loss of X from Hf(NMe2)3X as a radical, in the gas"], "method": {"program": "The DFT code, in Gaussian basis sets, with all electrons and scalar relativity (X2C).", "structures": "Shapes, conformers and spins were searched with the learned potential OrbMol-v2. The lowest few of each spin were then relaxed in PBE0-D3(BJ), which also gave the harmonic vibrations. That used x2c-TZVPPall on C and H, and the energies' basis on other atoms.", "energies": "Single points on those structures, each with a search for lower electronic states, in x2c-TZVPPall (quadruple zeta from K on) with added diffuse functions, and with no counterpoise correction. Open shells are unrestricted, and so is a singlet where that lowers it. Each species has the spin that is lowest in ωB97M-V, which is the main method. ωB97M(2) is a double hybrid. Its second-order term can fail badly for a partly filled d shell, above all in the first row.", "CCSD(T)": "On restricted Hartree–Fock orbitals, in x2c-TZVPPall, plus MP2's change on going to x2c-QZVPPall with added diffuse functions. Hf to Hg instead have cc-pwCVTZ-PP and cc-pwCVQZ-PP, with core potentials. The valence is correlated, with any shells just under it, and the rest is frozen. It isn't extrapolated to a complete basis.", "thermal_terms": "An ideal gas at 1 bar, of rigid rotors with PBE0-D3(BJ)'s unscaled harmonic vibrations. The entropy of modes under about 100 cm⁻¹ is damped by Grimme's formula. Only one conformer counts, so entropies and free energies of floppy molecules are rough. All the methods share these terms, and the spin–orbit shift.", "charges_and_bond_orders": "Intrinsic charges and spin populations come from the DFT code's own form of intrinsic atomic orbitals, and bond orders are Wiberg–Mayer indices in similar orbitals.", "spin_orbit_coupling": "Its shift is that of self-consistent two-component PBE0, in a triple-zeta basis with spin–orbit core potentials on heavy atoms. A light degenerate radical has its first-order lowering instead, and a free F, Cl or Br atom has its hydride's shift plus that lowering (an atom's from the DFT code's built-in PBE atom)."}, "check_against_measurements": "This reaction counts as unchecked, as the check had too few cases like it. On 30 measured transition metals' bond enthalpies (nearly all to F, Cl or methyl, and none of them to Zr or Hf), ωB97M-V is off by a mean of 18 kJ/mol (4.8%), and passes the marks that were set beforehand.", "check_of_the_search": "Of 139 random reactions that were searched again, with 2.5 times the effort and other random starts, 0 of 263 species and 2 of 32 saddles came out over 4 kJ/mol lower. The largest fall in a barrier was 41 kJ/mol (13%). The reaction enthalpies moved by a mean of 0.1 kJ/mol (0.04%). That leaves out 1 whose repeat hadn't ended.", "products_less_reactants": {"enthalpy_at_298_K_kJ_per_mol": {"ωB97M-V": 307.9, "PBE0-D3(BJ)": 288.5, "r²SCAN-D4": 274.1, "ωB97M(2)": 310.2, "CCSD(T)": 302.2}, "agreement": "The 5 values agree on its sign. They span 36 kJ/mol, or 12% of ωB97M-V's.", "its_parts_kJ_per_mol": {"ωB97M-V electronic energy": 314.8, "spin–orbit shift": 0.3, "PBE0-D3(BJ) zero-point energy": -7.4, "heating to 298 K": 0.2}, "PBE0-D3(BJ)_entropy_at_298_K_J_per_mol_K": 193, "ωB97M-V_Gibbs_energy_at_1_bar_kJ_per_mol": {"298 K": 250, "500 K": 209, "700 K": 167}, "D3(BJ)_dispersion's_part_of_PBE0's_value_kJ_per_mol": 31.4}, "the_broken_bond_in_PBE0-D3(BJ)": {"ligand": "CH2Ph", "distances_Å": {"Hf–C": 2.268}, "bond_order": 0.68, "relaxed_force_constant_N_per_m": 160, "ligand's_intrinsic_charge_e": -0.48, "ligand's_Bader_charge_e": -0.62, "electronic_energy_to_part_the_unrelaxed_fragments_kJ_per_mol": 350, "their_relaxation_afterwards_kJ_per_mol": {"the rest": -7, "the ligand": -47}}, "ceilings_on_the_rate": {"method": "A rough ceiling, as no path was searched: the equilibrium constant, times the rate at which the two products would rejoin if every collision of hard spheres 5 Å across did so, and at most kT/h. A barrier to rejoining, a change of spin or the need to line up makes the real rate lower, perhaps by powers of ten. It's the forward rate alone, in the high-pressure limit, so a small molecule at a reactor's pressure can be far slower, and a surface far faster. The rates aren't checked against measurements, and an error of 10 kJ/mol changes one 8-fold at 300 °C. The methods share their entropies, whose error can be tenfold too, and isn't in the spread.", "200 °C": {"log10_of_the_rate_per_s": {"ωB97M-V": -14.0, "PBE0-D3(BJ)": -11.9, "r²SCAN-D4": -10.3, "ωB97M(2)": -14.3, "CCSD(T)": -13.4}, "spread_across_methods_in_powers_of_ten": 4.0, "in_ωB97M-V": {"set_by": "the products' parting", "ΔH_kJ_per_mol": 306, "log10_of_the_prefactor_of_exp(−ΔH/RT)_per_s": 19.8}}, "300 °C": {"log10_of_the_rate_per_s": {"ωB97M-V": -8.0, "PBE0-D3(BJ)": -6.3, "r²SCAN-D4": -5.0, "ωB97M(2)": -8.2, "CCSD(T)": -7.5}, "spread_across_methods_in_powers_of_ten": 3.3, "in_ωB97M-V": {"set_by": "the products' parting", "ΔH_kJ_per_mol": 305, "log10_of_the_prefactor_of_exp(−ΔH/RT)_per_s": 19.7}}, "400 °C": {"log10_of_the_rate_per_s": {"ωB97M-V": -3.8, "PBE0-D3(BJ)": -2.3, "r²SCAN-D4": -1.2, "ωB97M(2)": -4.0, "CCSD(T)": -3.4}, "spread_across_methods_in_powers_of_ten": 2.8, "in_ωB97M-V": {"set_by": "the products' parting", "ΔH_kJ_per_mol": 303, "log10_of_the_prefactor_of_exp(−ΔH/RT)_per_s": 19.7}}}, "species": [{"species": "Hf(CH2Ph)(NMe2)3", "name": "(benzyl)tris(dimethylamido)hafnium", "formula": "C13H25HfN3", "spin": "singlet", "starts_relaxed": {"by the learned potential": 40, "by DFT, until clearly higher": 1}, "in_PBE0-D3(BJ)": {"bonds_to_the_centre": [{"ligand": "CH2Ph", "count": 1, "distances_Å": {"Hf–C": 2.268}, "bond_order": 0.68, "relaxed_force_constant_N_per_m": 160, "ligand's_intrinsic_charge_e": -0.48}, {"ligand": "NMe2", "count": 3, "distances_Å": {"Hf–N": 2.019}, "bond_order": 1.02, "relaxed_force_constant_N_per_m": 315, "ligand's_intrinsic_charge_e": -0.29}], "angles_degrees": {"C–Hf–N": [105, 107, 109], "N–Hf–N": [111, 113]}, "centre's_charge_e": {"intrinsic": 1.36, "Bader": 2.38}, "dipole_moment_D": 2.14, "highest_filled_level_eV": -5.6, "orbital_gap_eV": 5.27, "zero_point_energy_kJ_per_mol": 949.1, "entropy_at_298_K_J_per_mol_K": 655, "strongest_harmonic_infrared_bands_[cm⁻¹,km/mol]": [[985, 285], [995, 157], [2968, 234], [2974, 378], [3009, 238]], "atoms_Å": "Hf 0.000 0.000 0.000; C -3.019 -1.164 1.490; C -4.363 -0.833 1.437; C -4.823 0.341 2.017; C -3.915 1.173 2.657; C -2.571 0.844 2.707; C -2.084 -0.331 2.122; C -0.638 -0.636 2.082; H -2.675 -2.084 1.030; H -5.058 -1.501 0.941; H -5.873 0.600 1.976; H -4.257 2.091 3.123; H -1.874 1.509 3.204; H -0.445 -1.710 2.174; H -0.087 -0.118 2.871; C 2.969 -0.812 -0.752; N 2.018 -0.020 -0.019; C 2.651 0.904 0.893; H 3.640 -0.184 -1.355; H 3.603 -1.412 -0.083; H 2.458 -1.496 -1.433; H 1.903 1.484 1.448; H 3.269 0.386 1.639; H 3.295 1.625 0.369; C -0.281 -2.750 -1.021; N -0.758 -1.405 -1.236; C -1.809 -1.341 -2.216; H 0.498 -2.774 -0.248; H -1.085 -3.423 -0.686; H 0.155 -3.184 -1.932; H -2.684 -1.933 -1.911; H -2.139 -0.311 -2.360; H -1.478 -1.723 -3.191; C -2.139 2.038 -0.479; N -0.709 1.855 -0.379; C 0.009 3.086 -0.584; H -2.431 2.399 -1.476; H -2.677 1.102 -0.292; H -2.508 2.760 0.261; H 1.087 2.925 -0.519; H -0.266 3.846 0.162; H -0.201 3.516 -1.574"}}, {"species": "Hf(NMe2)3", "name": "tris(dimethylamido)hafnium", "formula": "C6H18HfN3", "spin": "doublet", "⟨S²⟩_in_ωB97M-V": 0.752, "starts_relaxed": {"by the learned potential": 32, "by DFT, until clearly higher": 1}, "in_PBE0-D3(BJ)": {"bonds_to_the_centre": [{"ligand": "NMe2", "count": 3, "distances_Å": {"Hf–N": 2.024}, "bond_order": 1.01, "relaxed_force_constant_N_per_m": 302, "ligand's_intrinsic_charge_e": -0.33}], "angles_degrees": {"N–Hf–N": [120]}, "centre's_charge_e": {"intrinsic": 0.98, "Bader": 1.86}, "centre's_intrinsic_spin_population": 1.04, "dipole_moment_D": 0.32, "highest_filled_level_eV": -4.0, "orbital_gap_eV": 3.04, "zero_point_energy_kJ_per_mol": 639.5, "entropy_at_298_K_J_per_mol_K": 534, "strongest_harmonic_infrared_bands_[cm⁻¹,km/mol]": [[984, 354], [1293, 151], [2971, 678], [3010, 225], [3069, 131]], "atoms_Å": "Hf 0.000 0.000 0.000; C 2.575 1.302 -0.858; N 1.780 0.101 -0.957; C 2.414 -0.897 -1.779; H 2.723 1.781 -1.837; H 3.569 1.097 -0.437; H 2.100 2.036 -0.198; H 3.382 -1.215 -1.366; H 2.600 -0.523 -2.796; H 1.783 -1.784 -1.875; C -2.120 1.656 1.350; N -0.992 1.705 0.450; C -0.739 3.041 -0.024; H -1.969 2.306 2.224; H -3.052 1.972 0.860; H -2.275 0.643 1.735; H 0.094 3.054 -0.732; H -1.612 3.456 -0.546; H -0.493 3.728 0.798; C -0.179 -3.003 0.102; N -0.945 -1.782 0.170; C -2.350 -2.036 0.350; H 0.892 -2.793 0.006; H -0.301 -3.609 1.011; H -0.474 -3.627 -0.754; H -2.553 -2.567 1.292; H -2.920 -1.104 0.363; H -2.756 -2.652 -0.465"}}, {"species": "CH2Ph", "name": "benzyl radical", "formula": "C7H7", "smiles": "[CH2]c1ccccc1", "spin": "doublet", "⟨S²⟩_in_ωB97M-V": 0.791}], "run_times": ["search over shapes, conformers and spins, with the learned potential OrbMol-v2, 3 runs (14 to 42 atoms): 38 to 618 s each on 4 vCPUs (AMD EPYC).", "PBE0-D3(BJ) relaxations and vibrations, in the DFT code, 2 runs (28 to 42 atoms): 367 to 916 s each on 16 vCPUs (AMD EPYC).", "single points in four functionals, with PBE0's charges and bond orders, in the DFT code, 2 runs (28 to 42 atoms): 234 to 526 s each on 16 vCPUs (AMD EPYC).", "PBE0-D3(BJ) relaxations and vibrations, in the DFT code (14 atoms): 91 s on 4 vCPUs (AMD EPYC).", "single points in four functionals, with PBE0's charges and bond orders, in the DFT code (14 atoms): 86 s on 4 vCPUs (AMD EPYC).", "PBE0 single points without and with spin–orbit coupling, in the DFT code (42 atoms): 45 s on 16 vCPUs (AMD EPYC).", "CCSD(T) in a triple-zeta basis, and MP2 in a quadruple-zeta one, in the DFT code (42 atoms): 232 s on one H200.", "PBE0 single points without and with spin–orbit coupling, in the DFT code (28 atoms): 122 s on 8 vCPUs (AMD EPYC).", "CCSD(T) in a triple-zeta basis, and MP2 in a quadruple-zeta one, in the DFT code (28 atoms): 174 s on one H100.", "PBE0 single points without and with spin–orbit coupling, in the DFT code (14 atoms): 39 s on 4 vCPUs (AMD EPYC).", "CCSD(T) in a triple-zeta basis, and MP2 in a quadruple-zeta one, in the DFT code (14 atoms): 287 s on 16 vCPUs (AMD EPYC).", "PBE0-D3(BJ) single points of the two unrelaxed fragments, in the DFT code (28 atoms): 36 s on 16 vCPUs (AMD EPYC)."]}